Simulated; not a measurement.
{"formula": "LaSc4Pd5", "space_group": "P4/mmm", "property": "plasma frequency and Fermi velocity", "method": {"name": "r²SCAN", "program": "The DFT code and BoltzTraP2 26.3.1", "known_error": "In our tests on 28 metals, its plasma frequencies missed the measured ones by 13% in the median and were mostly too high, most of all in the magnets Fe and FeSn, at 1.7 and 2.6 times the measured."}, "notes": ["BoltzTraP2 interpolated the bands from 720 irreducible k-points. The sums over the Fermi surface are at 300 K, without spin–orbit coupling. The plasma frequency is Drude's, unscreened. All electrons are taken to have one mean free path λ, which isn't calculated. Correlations that make electrons heavier are left out."], "values": {"plasma_frequency_eV": 4.76, "rms_fermi_velocity_1e5_m_per_s": 5.57, "resistivity_times_mean_free_path_1e-16_ohm_m2": 12.5, "lowest_plasma_frequency_eV": 2.44, "highest_plasma_frequency_eV": 5.57, "resistivity_times_mean_free_path_along_best_axis_1e-16_ohm_m2": 9.3, "resistivity_times_mean_free_path_along_worst_axis_1e-16_ohm_m2": 41.3}, "structure": {"cell": {"a": 3.346, "c": 16.992}, "sites": [["La", "1a", 0, 0, 0], ["Sc", "2g", 0, 0, 0.2148], ["Sc", "2g", 0, 0, 0.4052], ["Pd", "1d", 0.5, 0.5, 0.5], ["Pd", "2h", 0.5, 0.5, 0.1303], ["Pd", "2h", 0.5, 0.5, 0.3136]], "relaxed_in": "r²SCAN", "starting_structure": "a calculated one from the Alexandria database"}, "ground_state": {"method": "r²SCAN", "program": "dft", "energy_above_hull_meV_per_atom": 18, "magnetic_order": "none"}, "notes_on_the_results": {"notes": ["The plasma frequency is 5.57 eV in the ab plane and 2.44 along c, with a root mean square of 4.76. On their own k-mesh, these sums have 0.53 states per eV and atom at the Fermi level.", "The resistivity times λ is 9.30 × 10⁻¹⁶ Ω m² in the ab plane and 41.3 along c, with a harmonic mean of 12.5."]}, "run_times": {"this_property": ["r²SCAN single point with band energies (10 atoms, 288 k-points, bands at 56 k-points): 18 s on 4 vCPUs (AMD EPYC).", "r²SCAN single point with band energies, 6 runs (10 atoms, 288 k-points): from 11 s (bands at 128 k-points) to 26 s (bands at 320 k-points) on 16 vCPUs (AMD EPYC), summing to 2.0 min.", "BoltzTraP2, band interpolation and Boltzmann transport, 4 runs (10 atoms): from 6 s (8 bands, 56 irreducible k-points) to 8 s (9 bands, 720 irreducible k-points) on 4 vCPUs (AMD EPYC), summing to 26 s.", "Together these used 36 vCPU-minutes."]}}